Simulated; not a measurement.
{"material": "amorphous SiO₂/largely crystalline HfO₂ with an oxide layer of 75% B and 25% Sn", "family": "dipole layers between amorphous silica and largely crystalline hafnia", "design": {"dopant": "Sn", "codopant": "B", "share": 75}, "added_cations_1e14_per_cm2": {"B": 5.44, "Sn": 1.81}, "method": "Learned potentials made this structure. NEP89 quenched the two films, and PET-MAD relaxed them, and then, with every mass set to 25 u, melted the middle of the stack at 5000 K, held it at 3200 K for 4.5 ps, cooled it to 1400 K in 9 ps and then to 100 K, and relaxed it. r²SCAN at 500 eV (PAW, Γ point, dipole correction) then relaxed it for up to 12 steps, towards 0.12 eV/Å. Atoms tagged 0 stayed where the potentials put them, and those tagged 2 moved as one body. The undoped stacks' and crystalline oxides' values were calculated beforehand in the DFT code, with the same PAW files. A threshold shift is the vacuum step of a blank, which is the same stack with a layer of HfO₂, less this stack's.", "check_against_measurements": "This method missed its check: for six elements, differences between mean shifts were 0.32 V off, where 0.25 was allowed and predicting no change gives 0.44. That supports a large change's direction, and not its size. The other quantities are unchecked. No measured shift was compared for B. No measured shift was compared for Sn.", "limits": "There is no silicon channel, gate metal or fixed charge, and the layer was put at the interface by hand. The potentials have no explicit long-range electrostatics. PET-MAD's energies favour large dipoles more than r²SCAN's do, so it probably exaggerates differences between layers. The slab's free faces can set its gap. The melt's height is fixed by an assumed volume for each oxide, which the added thickness mostly repeats.", "note": "This is one small glass. Its step scatters from glass to glass by 0.6 to 1.2 V, depending on the layer, so only the mean of many is a prediction. A state's shares are as the DFT code divides it among the atoms, and another division would give other shares.", "zero_of_the_shifts": "The blank only adds HfO₂ to HfO₂, which should shift nothing, yet its vacuum step lies 0.26 ± 0.05 V from that of the stack with no layer, for an unknown cause. So the zero of these shifts is unsure by about that much, and those from the blank were mostly more negative than the measured ones. This layer's mean shift is negative from the blank and positive from the stack with no layer, so the calculation doesn't show which way it moves a threshold.", "threshold_shift_of_all_cells_V": {"mean": -0.013, "standard_error": 0.08, "cells": 111, "mean_from_the_stack_with_no_layer": 0.24}, "r2SCAN": {"vacuum_step_hafnia_less_silica_eV": -0.843, "slab_gap_eV": 3.434, "highest_filled_state_shares": {"Si": 0.0, "O": 0.94, "Hf": 0.06, "B": 0.0, "Sn": 0.0}, "lowest_empty_state_shares": {"Si": 0.03, "O": 0.54, "Hf": 0.07, "B": 0.03, "Sn": 0.34}, "threshold_shift_V": -0.317, "largest_force_left_eV_per_angstrom": 0.154, "dopants": {"B": {"effective_coordination_number": 2.98, "oxygen_bond_angstrom": 1.371, "share_of_its_oxygens_on_Si": 0.47, "share_of_its_oxygens_on_Hf": 0.35}, "Sn": {"effective_coordination_number": 3.54, "oxygen_bond_angstrom": 2.084, "share_of_its_oxygens_on_Si": 0.14, "share_of_its_oxygens_on_Hf": 0.57}}, "Si_O_Si_bridges": 40, "oxygens_on_one_Si": 16, "O_O_bonds": 1}, "structure_from_the_learned_potentials": {"cell_angstrom": [10.5, 10.5, 29.0], "elements": "Si Si O O Si O Si O Si Si O O O O O O Si O O Si O O Si O O O O O Si O O O O Si O O Si Si O O Si O Si Si O O Si Si O O O O O O Si O O O O O O O Si O O Si O Si Si O O Si O O O O O O Hf O Hf O O O Hf O O O O O O O Hf O O Hf O O O Hf O Hf Hf Hf Hf O Hf O Hf Hf O Hf O O O O O Hf O O Hf Hf O O Hf Hf O O O O O O O O O Hf Hf O O O Hf O Hf Hf O O O O O B B O B O B B O O Sn O B Sn O O O", "tags": "010100001110000111011110010011111110011000011100010101100011100111101110222111122111211111221222111121221221211221212112212121111211122211211112111111111111111111111", "positions_angstrom": [[4.026, 0.804, 6.095], [8.756, 4.072, 13.179], [7.85, 9.579, 5.249], [7.814, 6.24, 10.193], [6.425, 9.243, 6.006], [7.815, 1.216, 8.463], [9.622, 6.257, 5.924], [5.628, 2.714, 8.742], [4.523, 0.918, 15.984], [0.362, 4.103, 11.129], [1.72, 8.075, 11.314], [0.784, 2.546, 5.404], [5.471, 4.987, 5.455], [0.204, 5.222, 5.224], [9.85, 6.064, 7.543], [7.927, 7.207, 15.566], [7.202, 2.543, 9.141], [1.965, 9.549, 9.038], [6.724, 6.075, 7.516], [7.102, 5.422, 8.96], [10.469, 4.237, 9.572], [1.401, 6.394, 9.165], [1.72, 6.435, 14.682], [9.876, 7.841, 5.577], [8.093, 5.905, 5.414], [3.859, 10.2, 18.9], [2.8, 4.302, 5.343], [1.184, 4.244, 7.416], [7.423, 6.531, 11.783], [7.376, 2.417, 10.731], [0.555, 9.622, 9.509], [9.566, 3.595, 11.89], [7.646, 2.873, 13.303], [4.686, 3.987, 9.009], [5.648, 5.131, 9.616], [3.598, 0.368, 7.628], [8.024, 10.09, 8.372], [1.811, 6.582, 10.738], [7.62, 8.117, 12.043], [4.524, 2.376, 5.939], [1.084, 0.961, 5.707], [5.212, 10.276, 5.622], [9.383, 9.387, 5.819], [8.357, 9.443, 11.483], [8.259, 5.579, 12.831], [3.55, 3.888, 10.15], [1.238, 4.073, 5.805], [2.177, 0.593, 8.417], [4.113, 4.438, 7.596], [3.35, 1.631, 12.493], [6.049, 7.687, 5.608], [3.412, 10.254, 15.924], [2.629, 0.649, 5.226], [8.124, 9.546, 9.881], [7.185, 1.758, 12.187], [6.734, 9.429, 7.609], [9.28, 9.691, 7.424], [1.032, 0.646, 7.295], [7.84, 3.98, 8.677], [3.316, 6.088, 11.033], [1.453, 0.246, 11.748], [10.432, 10.447, 5.126], [4.257, 4.004, 6.038], [7.942, 0.321, 12.235], [5.521, 5.1, 14.238], [0.835, 9.403, 11.126], [9.906, 9.193, 11.802], [0.467, 5.274, 8.437], [2.224, 1.61, 11.337], [1.315, 6.364, 16.267], [1.438, 2.99, 11.552], [6.55, 6.152, 5.922], [5.406, 9.851, 23.062], [7.871, 8.432, 21.72], [2.856, 9.974, 23.176], [2.388, 1.553, 9.692], [7.878, 9.59, 15.57], [0.072, 1.252, 21.142], [2.286, 3.1, 17.691], [10.379, 10.002, 23.219], [9.707, 1.428, 22.866], [9.721, 3.99, 14.502], [0.122, 8.367, 21.213], [1.445, 2.559, 19.449], [9.474, 4.765, 22.733], [1.022, 6.82, 19.455], [8.793, 8.39, 17.641], [6.375, 6.726, 19.57], [1.241, 1.118, 17.345], [0.149, 4.803, 21.058], [2.967, 6.632, 23.103], [7.896, 4.58, 21.549], [5.11, 1.376, 18.955], [0.471, 3.091, 23.012], [8.34, 6.457, 23.194], [6.627, 10.036, 21.493], [5.862, 0.604, 16.905], [1.069, 4.664, 18.192], [4.237, 3.137, 19.333], [9.889, 5.071, 19.119], [5.435, 1.376, 21.257], [2.349, 6.331, 18.006], [4.11, 8.314, 22.614], [1.8, 3.087, 21.487], [2.376, 9.821, 17.559], [2.623, 8.341, 21.2], [1.512, 10.038, 21.569], [0.686, 8.64, 17.293], [4.162, 1.128, 22.867], [10.356, 1.226, 18.97], [5.753, 5.906, 17.087], [9.533, 8.107, 22.771], [0.28, 6.517, 23.075], [5.245, 8.474, 20.988], [2.701, 4.879, 21.259], [6.379, 10.16, 19.43], [5.688, 1.818, 23.874], [5.086, 4.966, 18.991], [3.259, 6.873, 14.558], [8.558, 3.037, 23.575], [6.836, 6.406, 21.676], [7.532, 6.713, 17.861], [7.946, 0.947, 22.145], [9.178, 3.081, 19.079], [4.23, 5.015, 22.768], [4.935, 8.345, 18.972], [9.386, 5.89, 17.24], [1.158, 10.015, 19.448], [8.924, 6.78, 19.645], [3.387, 3.092, 22.937], [9.038, 10.204, 19.356], [5.369, 4.934, 21.094], [7.384, 4.542, 18.627], [5.459, 6.844, 23.05], [2.64, 1.223, 21.345], [1.594, 6.542, 21.505], [7.627, 10.173, 17.588], [3.399, 8.036, 17.502], [5.919, 4.37, 23.554], [3.498, 4.762, 17.486], [9.968, 7.445, 16.055], [3.871, 6.513, 19.403], [10.141, 8.48, 19.161], [6.748, 2.885, 22.635], [1.44, 4.886, 14.223], [5.888, 6.219, 12.151], [0.835, 5.587, 11.581], [0.49, 7.436, 14.289], [9.151, 1.062, 17.196], [7.805, 3.244, 18.809], [0.571, 4.052, 14.87], [4.688, 1.555, 14.512], [5.282, 5.251, 12.917], [5.63, 1.442, 12.353], [7.245, 8.414, 15.298], [4.541, 1.555, 13.142], [4.406, 4.401, 12.288], [0.991, 3.192, 15.86], [5.068, 6.642, 15.359], [3.916, 1.972, 17.103], [3.766, 4.811, 11.163], [10.438, 1.2, 15.557], [6.968, 2.198, 18.807], [5.944, 8.324, 14.849], [6.346, 8.418, 17.58]]}, "structure_after_r2SCAN": {"cell_angstrom": [10.5, 10.5, 29.0], "elements": "Si Si O O Si O Si O Si Si O O O O O O Si O O Si O O Si O O O O O Si O O O O Si O O Si Si O O Si O Si Si O O Si Si O O O O O O Si O O O O O O O Si O O Si O Si Si O O Si O O O O O O Hf O Hf O O O Hf O O O O O O O Hf O O Hf O O O Hf O Hf Hf Hf Hf O Hf O Hf Hf O Hf O O O O O Hf O O Hf Hf O O Hf Hf O O O O O O O O O Hf Hf O O O Hf O Hf Hf O O O O O B B O B O B B O O Sn O B Sn O O O", "tags": "010100001110000111011110010011111110011000011100010101100011100111101110222111122111211111221222111121221221211221212112212121111211122211211112111111111111111111111", "positions_angstrom": [[4.026, 0.804, 6.095], [8.472, 4.105, 13.1], [7.85, 9.579, 5.249], [7.683, 6.336, 10.192], [6.425, 9.243, 6.006], [7.815, 1.216, 8.463], [9.622, 6.257, 5.924], [5.628, 2.714, 8.742], [3.78, 1.39, 16.013], [0.181, 4.116, 11.114], [1.675, 8.041, 11.35], [0.784, 2.546, 5.404], [5.471, 4.987, 5.455], [0.204, 5.222, 5.224], [9.85, 6.064, 7.543], [7.17, 7.739, 15.493], [7.166, 2.508, 9.197], [2.023, 9.557, 9.062], [6.724, 6.075, 7.516], [7.043, 5.436, 8.983], [10.399, 4.238, 9.537], [1.408, 6.361, 9.195], [1.002, 6.917, 14.695], [9.876, 7.841, 5.577], [8.093, 5.905, 5.414], [3.018, 10.726, 18.936], [2.8, 4.302, 5.343], [1.184, 4.244, 7.416], [7.234, 6.648, 11.757], [7.114, 2.278, 10.786], [0.609, 9.613, 9.509], [9.34, 3.659, 11.837], [7.435, 2.873, 13.294], [4.662, 3.97, 9.013], [5.577, 5.156, 9.605], [3.598, 0.368, 7.628], [8.024, 10.09, 8.372], [1.718, 6.537, 10.793], [7.622, 8.178, 12.068], [4.524, 2.376, 5.939], [1.084, 0.961, 5.707], [5.212, 10.276, 5.622], [9.383, 9.387, 5.819], [8.354, 9.485, 11.485], [7.924, 5.582, 12.789], [3.534, 3.85, 10.16], [1.238, 4.073, 5.805], [2.177, 0.593, 8.417], [4.113, 4.438, 7.596], [3.385, 1.863, 12.245], [6.049, 7.687, 5.608], [2.583, 10.809, 15.967], [2.629, 0.649, 5.226], [8.101, 9.564, 9.885], [7.005, 1.666, 12.272], [6.734, 9.429, 7.609], [9.28, 9.691, 7.424], [1.032, 0.646, 7.295], [7.803, 3.98, 8.83], [3.164, 5.966, 11.188], [1.549, 0.236, 11.73], [10.432, 10.447, 5.126], [4.257, 4.004, 6.038], [7.914, 0.326, 12.275], [4.868, 5.621, 14.229], [0.862, 9.414, 11.13], [9.912, 9.288, 11.762], [0.467, 5.274, 8.437], [2.138, 1.676, 11.272], [0.561, 6.847, 16.266], [1.22, 2.968, 11.54], [6.55, 6.152, 5.922], [4.48, 10.344, 23.097], [6.946, 8.925, 21.754], [1.93, 10.468, 23.21], [2.273, 1.624, 9.633], [7.085, 10.125, 15.57], [-0.865, 1.74, 21.17], [1.604, 3.591, 17.84], [9.453, 10.496, 23.253], [8.782, 1.921, 22.9], [9.34, 4.104, 14.482], [-0.807, 8.836, 21.235], [0.53, 3.104, 19.522], [8.549, 5.259, 22.767], [0.181, 7.3, 19.456], [8.008, 8.862, 17.6], [5.542, 7.225, 19.58], [0.482, 1.637, 17.463], [-0.77, 5.317, 21.088], [2.041, 7.126, 23.138], [6.97, 5.073, 21.583], [4.298, 1.855, 18.979], [-0.455, 3.584, 23.047], [7.415, 6.951, 23.228], [5.701, 10.53, 21.527], [5.068, 1.05, 16.988], [0.321, 5.154, 18.19], [3.311, 3.61, 19.327], [9.134, 5.579, 19.093], [4.51, 1.869, 21.291], [1.562, 6.843, 18.026], [3.185, 8.808, 22.648], [0.875, 3.58, 21.521], [1.558, 10.321, 17.602], [1.698, 8.835, 21.234], [0.586, 10.531, 21.604], [-0.107, 9.123, 17.296], [3.237, 1.621, 22.901], [9.512, 1.752, 18.997], [4.949, 6.444, 17.046], [8.607, 8.6, 22.805], [-0.645, 7.011, 23.109], [4.335, 8.958, 21.021], [1.775, 5.373, 21.293], [5.527, 10.64, 19.467], [4.762, 2.312, 23.909], [4.259, 5.46, 19.001], [2.52, 7.428, 14.57], [7.632, 3.531, 23.609], [5.911, 6.9, 21.71], [6.721, 7.202, 17.858], [7.02, 1.441, 22.179], [8.326, 3.634, 19.055], [3.304, 5.508, 22.802], [4.131, 8.853, 18.989], [8.592, 6.364, 17.213], [0.293, 10.504, 19.488], [8.1, 7.262, 19.601], [2.461, 3.585, 22.972], [8.192, 10.692, 19.32], [4.456, 5.418, 21.114], [6.471, 5.044, 18.612], [4.533, 7.337, 23.085], [1.715, 1.717, 21.38], [0.668, 7.035, 21.54], [6.854, 10.656, 17.572], [2.603, 8.565, 17.548], [4.993, 4.864, 23.589], [2.735, 5.29, 17.514], [9.197, 7.911, 16.039], [3.061, 7.016, 19.418], [9.305, 8.974, 19.159], [5.822, 3.378, 22.669], [0.882, 5.35, 14.254], [5.678, 6.533, 12.151], [0.631, 5.606, 11.567], [-0.256, 7.851, 14.263], [8.388, 1.596, 17.191], [6.949, 3.776, 18.834], [0.149, 4.4, 14.892], [4.143, 1.872, 14.521], [5.049, 5.562, 12.901], [5.549, 1.205, 12.723], [6.484, 8.945, 15.248], [4.346, 1.654, 13.181], [4.596, 4.434, 12.218], [0.588, 3.601, 15.895], [4.338, 7.162, 15.294], [3.216, 2.519, 17.072], [3.764, 4.744, 11.193], [9.771, 1.714, 15.619], [6.129, 2.716, 18.903], [5.185, 8.852, 14.79], [5.564, 8.92, 17.602]]}, "run_times": ["melt and quench of 2 cells with the learned potential PET-MAD, 64 runs (165 atoms): 3,891 to 7,274 s each on 4 vCPUs (AMD EPYC).", "r²SCAN relaxation, 127 runs (165 atoms): 132 to 909 s each on 16 vCPUs (AMD EPYC, Intel Xeon).", "HSE06 single point, 4 runs (165 atoms): 714 to 772 s each on 16 vCPUs (Intel Xeon)."]}